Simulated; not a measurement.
{"formula": "CeFe4P12", "space_group": "Im-3", "property": "electronic permittivity and Born charges", "method": {"name": "HSE06 perturbation theory, with the ions held, on the structure from r²SCAN", "program": "dft", "known_error": "In our tests of HSE06 on 19 crystals without moments, the electronic permittivity was typically 2% from the measured one, and at worst 35% too low."}, "notes": ["The structure's stability wasn't tested in HSE06.", "The remaining notes are on the crystal's structure and ground state.", "r²SCAN leaves the 4f electron of trivalent Ce at the Fermi level, which can make an insulator a metal. A partly filled 4f shell has several states in r²SCAN, and a calculation can end in one that is up to 0.1 eV per atom above the lowest."], "caution": "Some of these results are doubtful; see the notes after them.", "structure": {"cell": {"a": 7.761}, "sites": [["Ce", "2a", 0, 0, 0], ["Fe", "8c", 0.25, 0.25, 0.25], ["P", "24g", 0, 0.151, 0.3513]], "relaxed_in": "r²SCAN", "starting_structure": "a calculated one from the Materials Project"}, "values": {"electronic_permittivity": null, "refractive_index": null, "principal_refractive_indices": null, "birefringence": null, "reflectance_below_the_gap": null, "electronic_polarisability_Å3_per_formula_unit": null, "electronic_permittivity_tensor": null, "born_charges_e": null}, "measured": ["The measured electronic permittivity is 32, at room temperature, from a fit to infrared reflectance, on a single crystal (Dordevic et al., arXiv:cond-mat/9906056, 1999)."], "ground_state": {"method": "r²SCAN", "program": "dft", "energy_above_hull_meV_per_atom": 0, "magnetic_order": "none"}, "notes_on_the_results": {"notes": ["The numbers that follow are only as calculated, and are too unsure to count as results. The response to a field didn't converge with the k-points of our usual mesh, and no finer one was run.", "Electronic permittivity ε∞, with the ions held: 17.25. Well below the gap and above the vibrations, the mean gives a refractive index of 4.154.", "Born charges in e, as means over directions: Ce +5.90, Fe −6.72, P +1.75 (principal values +1.22, +1.96 and +2.08).", "Where the gap without exact exchange is narrow or closed, as it is here, HSE06's electronic permittivity can be far off.", "The remaining notes are on the crystal's structure and ground state.", "At its size, the gap in r²SCAN is typically 20 to 40% too narrow, by our tests, and can be under half the real one."]}, "run_times": {"this_property": ["HSE06 single point (17 atoms, 32 k-points): 61 s on 16 vCPUs (AMD EPYC).", "HSE06 DFPT permittivity and Born charges with their ground state (17 atoms, 32 k-points): 5.0 min on 16 vCPUs (AMD EPYC).", "r²SCAN DFPT permittivity and Born charges with their ground state (17 atoms, 32 k-points): 54 s on 4 vCPUs (AMD EPYC).", "r²SCAN DFPT permittivity and Born charges with their ground state (17 atoms, 6×6×6 k-mesh, 8×8×8 k-mesh for the field's response in a reduced basis): 3.1 min on 16 vCPUs (Intel Xeon).", "Together these used 2.5 vCPU-hours."]}}